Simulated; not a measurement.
{"formula": "In3Sn4Bi", "space_group": "Pmn2_1", "property": "relaxed structure and formation energy", "method": {"name": "r²SCAN", "program": "dft", "known_error": "On alloys and other crystals with few anions or none in our tests, it missed measured formation enthalpies by 0.05 eV per atom and volumes by 1.5% on average. Its competing phases and elements may have used any of our builds. Put on one zero, their energies agreed within 0.13 meV per atom in nine of ten, but about one magnetic run in fifty ended in another state."}, "notes": ["DFT took every step of the relaxation. No distortion of lower symmetry was looked for, except any that an order of spins or orbitals brings, so the crystal may be unstable against one.", "The hull is built from a list of measured and predicted phases of these elements, in the same method. Most of those were relaxed by a learned potential and then loosely by DFT, which in a few left the potential's cell as it was.", "Without spin–orbit coupling, which lowers free atoms of Tl, Pb, Bi and Po, the cohesive energy is too high.", "The states at the Fermi level are averaged over about 0.1 eV.", "A label such as In1 counts that element's sites, in the structure's order.", "The formation energy is relative to tetragonal In, grey Sn and rhombohedral Bi.", "Our list of phases has no other structure of this formula, so none was compared.", "r²SCAN puts grey tin, the reference for Sn, about 0.1 eV per atom too far below white tin, the metal (against the real difference in Mehl et al., arXiv:2010.07168). So a metal's formation energy can be about 0.1 eV too high for each Sn atom, as our fit to measured intermetallics also finds, with a wide scatter. That changes its energy above the hull only where elemental Sn is a competing phase."], "caution": "Some of these results are doubtful; see the notes after them.", "structure": {"cell": {"a": 8.468, "b": 6.275, "c": 8.612}, "sites": [["In", "2a", 0, -0.2362, 0], ["In", "4b", 0.2271, 0.9797, 0.3028], ["Sn", "2a", 0, -0.0012, 0.5755], ["Sn", "2a", 0, 0.4965, 0.5744], ["Sn", "4b", 0.2344, 0.4908, 0.3087], ["Bi", "2a", 0, 0.2671, 0.0814]], "relaxed_in": "r²SCAN", "before_relaxation": {"source": "a calculated one from the Alexandria database", "space_group": "Pmn2_1", "cell": {"a": 8.118, "b": 6.855, "c": 8.118}, "sites": [["In", "2a", 0, 0.0011, 0], ["In", "4b", 0.2413, 0.7546, 0.26], ["Sn", "2a", 0, 0.0048, 0.5167], ["Sn", "2a", 0, 0.5012, 0.5156], ["Sn", "4b", 0.2434, 0.2608, 0.2575], ["Bi", "2a", 0, 0.5016, 0.0012]]}}, "values": {"formation_energy_eV_per_atom": 0.087, "energy_above_hull_meV_per_atom": 113, "cohesive_energy_eV_per_atom": 2.73, "band_gap_eV": 0.0, "states_at_fermi_level_per_eV_per_atom": 0.46, "unenhanced_sommerfeld_coefficient_mJ_per_K2_per_mol_of_atoms": 1.09, "density_g_per_cm3": 7.46, "volume_Å3_per_atom": 28.6, "magnetic_order": "none", "formation_energy_with_spin_orbit_eV_per_atom": 0.09, "band_gap_with_spin_orbit_eV": 0.0, "states_at_fermi_level_with_spin_orbit_per_eV_per_atom": 0.46, "dimensions_of_bonding": 3, "is_polar": true, "nearest_neighbours_Å": {"Sn–Sn": 3.02, "In–Sn": 3.03, "Sn–Bi": 3.12, "In–Bi": 3.19}, "neighbours": {"In1": "2 Bi at 3.19 and 3.24 Å, 2 Sn at 3.21 Å and 4 In (2 at 3.29 and 2 at 3.51 Å)", "In2": "4 Sn at 3.03 to 3.21 Å, 2 Bi at 3.25 and 3.67 Å and 2 In at 3.29 and 3.51 Å", "Sn1": "4 In (2 at 3.03 and 2 at 3.04 Å) and 2 Sn at 3.12 and 3.15 Å", "Sn2": "6 Sn at 3.02 to 3.15 Å [octahedron, angles 82 to 96°]", "Sn3": "2 Sn at 3.02 and 3.03 Å, 3 In (1 at 3.07 and 2 at 3.21 Å) and 2 Bi at 3.12 and 3.59 Å", "Bi": "4 Sn (2 at 3.12 and 2 at 3.59 Å) and 6 In (4 at 3.19 to 3.25 and 2 at 3.67 Å)"}, "lowest_mixture_of_other_formulas": [{"formula": "Sn", "share_of_atoms": 0.5}, {"formula": "InBi", "space_group": "F-43m", "share_of_atoms": 0.25, "formation_energy_eV_per_atom": -0.087, "structure_is_from": "the Materials Project"}, {"formula": "In", "space_group": "Cmce", "share_of_atoms": 0.25, "formation_energy_eV_per_atom": -0.019, "lies_below_the_elements_reference": true, "structure_is_by_analogy": true}], "energy_above_that_mixture_meV_per_atom": 113}, "notes_on_the_results": {"notes": ["The values with spin–orbit coupling rest on a further run, with no atom moved. All the others leave it out. The coupling's change in the states at the Fermi level is only rough, above all near a band's edge, since its tetrahedra aren't corrected for the bands' curvature.", "The crystal's relaxation moved far from the starting structure.", "Started from a learned potential's guess instead, DFT relaxes the crystal into another form, which isn't clearly lower.", "The InBi in the mixture lies 63 meV per atom below a measured form, which is in space group P4/nmm (COD 9008957).", "No moments survive from a start with parallel spins."]}, "run_times": {"relaxation_and_ground_state": ["The learned potential PET-MAD, first guess at the structure, which DFT may not use (16 atoms): 19 s on 4 vCPUs (AMD EPYC).", "r²SCAN single point, 4 runs (16 atoms): from 27 s (72 k-points, light settings) to 57 s (24 k-points, spin-polarised) on 4 vCPUs (Intel Xeon), summing to 2.9 min.", "r²SCAN single point, 3 runs (16 atoms): from 9 s to 40 s (both of those: 72 k-points, spin-polarised, light settings) on 16 vCPUs, summing to 80 s.", "r²SCAN relaxation, 6 runs (16 atoms): from 15 s (36 k-points, 4 steps) to 90 s (200 k-points, 7 steps) on 16 vCPUs, summing to 5.3 min.", "r²SCAN single point with band energies (16 atoms, 120 k-points, bands at 116 k-points): 63 s on 16 vCPUs (Intel Xeon).", "r²SCAN single point with density of states (16 atoms, 54 k-points, 432-point k-mesh for the density of states): 36 s on 16 vCPUs (Intel Xeon).", "r²SCAN+SOC single point with density of states (16 atoms, 54 k-points, 432-point k-mesh for the density of states): 1.8 min on 16 vCPUs (Intel Xeon).", "Together these used 2.9 vCPU-hours."]}}